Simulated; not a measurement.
{"fragment": "CH2CH2I", "formula": "C2H4I", "face": "W(110)", "about": "Part of a network of reactions for the thermal atomic layer deposition of W on itself. The slab was cut from the crystal at rev-vdW-DF2's lattice (a = 3.172 Å), and is 6.7 Å thick, with its lowest 50% of atoms held. In rev-vdW-DF2's tests of this slab with Cl, CO and an adatom, a finer k-mesh than the energies' moved an energy of adsorption by up to 0.04 eV (2.1%), a wider cell (where the site was the same) by 0.010 eV (0.5%), and more held layers by 0.02 eV (0.8%), where the percentages are of those energies' mean size.", "method": "Plane-wave PAW DFT. rev-vdW-DF2 made the structures and vibrations, from starts that learned potentials proposed, and r²SCAN+rVV10, optB88-vdW and RPBE are single points on those structures. optB88-vdW is close kin to rev-vdW-DF2, so their agreement shows little, and RPBE has no dispersion, so it binds large fragments too weakly. A star marks what is adsorbed. Each fragment is alone in its cell on a clean face, where a film that grows is crowded and rough. Energies are electronic, with no zero-point energy unless they say so. The slab is W64, with its lowest 32 atoms held, in a cell of 1.14 nm² by 25 Å, with a dipole correction. Its k-mesh is 3×3 for structures and 3×3 for energies, which are extrapolated from a Gaussian smearing of 0.2 eV. Each energy had a search for lower electronic states. rev-vdW-DF2's also tested for a magnet, and the other methods have spin only where it found one. Free molecules and solids were relaxed in rev-vdW-DF2 too, in cells and meshes of their own, and each method has one cutoff for them and the slab. Atoms count as bonded within 1.22 times the sum of their covalent radii plus 0.1 Å, and hollows of different stacking aren't told apart. Wavenumbers are with the slab held still, so by the reduced mass the stretch of a bond to one of its atoms is too low, by up to about half where that atom is much the lighter.", "search": "The learned potential PET-MAD relaxed 112 starts, which were made by docking it at random sites. It then tried 64 changes to the lowest. Another learned potential relaxed 144 more starts. DFT relaxed 5 of the proposed structures.", "known_errors": ["Against 9 binding energies of H, O and small molecules on Ru, Rh and Ir, derived from measurements, the mean absolute error was 0.33 eV (29% of the mean size) in rev-vdW-DF2, 0.49 (43%) in r²SCAN+rVV10, 0.33 (29%) in optB88-vdW and 0.29 (25%) in RPBE. In rev-vdW-DF2, all of them were too strong. RPBE's error is mostly that of NH₃ and two alkanes, which it binds too weakly or not at all. In rev-vdW-DF2, 7 differences between them of over 0.2 eV (0.61 on average) were 25% off, and 100% had the right sign. So rev-vdW-DF2 missed our pass mark (0.2 eV and 25%, with differences under 50% off and 85% right in sign). Trends between faces are barely tested. No measured case had a halogen, a precursor or a large ligand, or was on Mo or a compound.", "A random 75 early fragments were searched again, about three times as hard and from another seed. In rev-vdW-DF2 that found a state over 0.1 eV lower (3% of a mean formation energy) in 6 of them, by at most 0.8 eV. The larger ones among them had had about 50 to 65 starts on PET-MAD, where later ones have 112."], "first_starts_that_became_something_else_on_PET-MAD": {"C2H4* + I*": 52}, "formation_energy_eV": {"reaction": "2 CH4(g) + HI(g) → CH2CH2I* + 2.5 H2(g)", "rev-vdW-DF2": 0.05, "r²SCAN+rVV10": -0.06, "optB88-vdW": 0.15, "RPBE": 1.41, "range": "1.47 eV, 352% of their mean size (0.21 eV without RPBE)", "signs": "differ"}, "in_rev-vdW-DF2": {"bonded": "C to 2 W; H to 1 W; I to 2 W", "bonds_to_the_slab_Å": {"C1–W(s)": [2.31, 2.49], "H3–W(s)": [2.08], "I7–W(s)": [2.8, 2.82]}, "own_bonds_Å": {"C1–H2": 1.13, "C1–H3": 1.15, "C1–C4": 1.51, "C4–H5": 1.1, "C4–H6": 1.1, "C4–I7": 2.34}, "bader_charge_e": -0.56, "bader_charges_e": {"C1": -0.41, "H2": -0.01, "H3": -0.05, "C4": -0.13, "H5": 0.05, "H6": 0.04, "I7": -0.06}, "work_function_eV": {"clean": 5.02, "with_it": 4.17}, "d_band_centre_of_the_bonded_atoms_when_clean_eV": 0.0, "largest_move_of_a_slab_atom_Å": 0.05, "wavenumbers_cm-1": "42 74 118 141 199 253 328 410 548 710 950 986 1023 1114 1174 1357 1389 2429 2623 2962 3055", "structure_Å": "C1 0.00 0.00 1.90; H2 0.98 0.47 2.20; H3 0.25 -1.11 2.03; C4 -0.94 0.32 3.03; H5 -1.06 1.39 3.23; H6 -0.79 -0.26 3.96; I7 -3.11 -0.33 2.45; W(s) 0.03 -1.64 0.03; W(s) -0.90 0.95 0.00; W(s) -2.74 -1.70 0.02; W(s) -3.68 0.97 0.04"}, "doubts": ["Some of these results are doubtful; see the notes after them."], "notes_on_the_results": {"doubts": ["In DFT 3 of its 5 starts didn't stay whole, and the lowest of those became C2H4* + I*, so this minimum may be a high and short-lived one, whose energy is no guide to how strongly the face binds it."]}, "run_times": ["a search for a fragment's poses with the learned potential PET-MAD (71 atoms): 346 s on 16 vCPUs (AMD EPYC).", "relaxations with a learned potential, and not DFT (71 atoms): 21 s on one shared H100.", "rev-vdW-DF2 relaxation of a slab, 6 runs (64 to 71 atoms): 78 to 2,312 s each on 16 vCPUs (AMD EPYC, Intel Xeon).", "rev-vdW-DF2 single point on a slab, with a search for lower electronic states, 3 runs (64 to 71 atoms): 122 to 909 s each on 16 vCPUs (AMD EPYC, Intel Xeon).", "r²SCAN+rVV10 single point on a slab, with a search for lower electronic states, 2 runs (64 to 71 atoms): 151 to 604 s each on 16 vCPUs (AMD EPYC, Intel Xeon).", "optB88-vdW single point on a slab, with a search for lower electronic states, 2 runs (64 to 71 atoms): 45 to 48 s each on 16 vCPUs (AMD EPYC).", "RPBE single point on a slab, with a search for lower electronic states, 2 runs (64 to 71 atoms): 29 to 56 s each on 16 vCPUs (AMD EPYC).", "rev-vdW-DF2 force constants of an adsorbate by finite differences in the DFT code, 2 runs (71 atoms): 506 to 855 s each on 16 vCPUs (AMD EPYC)."]}